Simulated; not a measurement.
{"formula": "K4BeP2", "space_group": "R-3m", "property": "point defect", "of": {"defect": "interstitial H"}, "method": {"name": "HSE06 supercell at one k-point, with the atoms held where r²SCAN+rVV10 left them after a search in PBEsol, and corrected for its size", "program": "VASP 6.6.1, with our DFT code for the band gap and the permittivities, and pydefect 0.10.1 for the correction", "known_error": "Hydrogen's levels were 0.09 eV from measured ones on average in eight semiconductors."}, "notes": ["Charges from +1 to −1 were calculated, in a supercell of 56 atoms whose images lie 11.1 Å apart. There, at one mean-value k-point, away from Γ, VASP relaxed eleven defect structures with PBEsol, and then, with r²SCAN+rVV10, the best at each charge that the defect held. A relaxation stops, often at its first step in the second functional, once it is predicted to gain under 4 meV more in the first or 8 meV in the second, and that gain is counted. One that runs out of steps may have up to 50 meV left. The size correction (after Kumagai and Oba) uses a static permittivity of 6.4 to 10.0 by axis.", "Only its likeliest places were calculated, so a lower one may have been missed. Only the nearest neighbours are listed, so longer bonds may be left out.", "The remaining notes are on the crystal's structure and ground state.", "The gap in r²SCAN+rVV10 is typically 20 to 30% too narrow, by our tests."], "caution": "Some of these results are doubtful; see the notes after them.", "structure": {"cell": {"a": 5.529, "c": 25.056}, "sites": [["K", "6c", 0, 0, 0.2085], ["K", "6c", 0, 0, 0.3761], ["Be", "3a", 0, 0, 0], ["P", "6c", 0, 0, 0.0791]], "relaxed_in": "r²SCAN+rVV10", "starting_structure": "a measured one from the Crystallography Open Database"}, "values": {"host_band_gap_eV": 1.89, "stable_charges": null, "transition_levels": [{"charges": "+1/-1", "above_valence_band_eV": null, "below_conduction_band_eV": null}]}, "ground_state": {"method": "r²SCAN+rVV10", "program": "our DFT code", "energy_above_hull_meV_per_atom": 0, "magnetic_order": "none"}, "notes_on_the_results": {"notes": ["VASP then ran HSE06 on two of the defect's structures and on the perfect cell, with the atoms held. Those are the states that were stable in r²SCAN or might become so, and the hybrid hasn't tested any other charge. The valence-band top is the perfect cell's highest level, moved by r²SCAN's step from its k-point to the true top, and the gap of 1.9 eV is HSE06's by our DFT code.", "As the Fermi level rises through the gap, the defect's charge seems to go from +1 to −1. (+1/−1) isn't settled: at a charge of 0, the search for a trapped electron found only one that has at most a quarter of its orbital on any one atom, and whose depth this method can't give. Such a carrier can still be a small polaron that one atom shares with its neighbours. By r²SCAN or r²SCAN+rVV10, with the self-interaction taken out, most that we examined had over two thirds of their orbital on seven atoms. Whatever that state's energy, the charges +1 and −1 cross 1.21 eV above the valence-band top and 0.67 eV below the conduction-band bottom, so the donor level is at least that deep. The charge of −1 may not be stable at all, since the state at a charge of 0 may lie lower.", "Counting from the valence-band top, the study from r²SCAN+rVV10's energies, in the same gap, has (+1/−1) unsettled at 1.08 eV.", "At a charge of +1, it has 1 P at 1.44 Å. At a charge of −1, it has 8 K at 2.76 to 3.24 Å."]}, "run_times": {"this_property": ["Our DFT code, r²SCAN single point, 2 runs (7 atoms): 3 s (49 k-points) and 6 s (196 k-points) on 4 vCPUs (AMD EPYC).", "Our DFT code, r²SCAN single point with band energies, 2 runs (7 atoms, 49 k-points): 3 s (bands at 9 k-points) and 7 s (bands at 36 k-points) on 4 vCPUs (AMD EPYC).", "Our DFT code, HSE06 single point with band energies (7 atoms, 49 k-points, bands at 1 k-point): 20 s on 16 vCPUs (Intel Xeon).", "Our DFT code, r²SCAN single point with band energies (7 atoms, 108 k-points, bands at 4 k-points): 5 s on 4 vCPUs (Intel Xeon).", "Our DFT code, r²SCAN DFPT Γ-point phonons, permittivity and Born charges with their ground state (7 atoms, 108 k-points, further k-points of its own for the field's response): 24 s on 16 vCPUs (Intel Xeon).", "pydefect, finite-size charge corrections, 19 runs: 2 to 3 s each on 4 vCPUs, summing to 43 s.", "Its runs, timed or not, include those on the perfect crystal, and the semilocal search for the defect's structures."]}}